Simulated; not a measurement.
{"material": "amorphous Al₄₂Si₃₆Hf₂₂ oxynitride with 21% N", "family": "amorphous high-κ oxides", "design": {"base": "Al", "second": "Si", "second_percent": 36, "third": "Hf", "third_percent": 22, "fourth": null, "fourth_percent": 0, "nitrogen": 21}, "nominal_atomic_percent": {"Al": 16.03, "Hf": 8.4, "N": 12.98, "O": 48.85, "Si": 13.74}, "method": "One cell of this glass, which learned potentials quenched from the melt and DFT then relaxed. One cell's values scatter about the glass's. Springs kept the hot anions from pairing. So fast a quench leaves more disorder than a real glass has, and the composition may really crystallise or unmix. VASP then calculated the cells in r²SCAN+rVV10 at one k-point, without spin. A cell counts as relaxed if no force is over 0.15 eV/Å. A learned potential proposes how the ions follow a strain or a field, and directions in which it slides are pinned. That can leave one cell's modulus a fifth too high. The moduli are Voigt's averages, an upper bound. Neighbours are counted within 1.32 times the cation's usual distance to its three nearest anions, and their means are over the cations. The mean bond length averages each kind of bond's median. The formation energy is from the elements' crystals and molecules, whose runs had their own cutoff and k-meshes, with no correction. The electrons' responses are plain r²SCAN's. The spectrum is of independent electrons on a finer mesh, with the empty bands raised by HSE06's shift. Tauc's line is fitted where α is 30,000 to 200,000 per cm, and no gap is given where it ends well below the cells' lowest transitions. The index is at 633 nm, from ε∞ in a finite field, with that spectrum's dispersion.", "check_against_measurements": {"summary": "Against measurements on dense films and bulk glasses of oxides and oxynitrides, this method's mean error, and its root-mean-square error in a change, were: density 1% low and 5% (45 cases); Young's modulus 18% low and 21% (29 cases); index 1% high and 3% (34 cases); dielectric constant κ 3% low and 37% (76 cases); Tauc gap 13% low and 23% (31 cases, and 1 with no value). Over amorphous materials of all sorts, they were 1% high and 2% for 50 bond lengths, and 1% high and 13% for 53 coordination numbers. No formation energy or thermal conductivity was compared.", "properties": {"density": {"bar": "met", "least_change_taken_as_resolved": "12%"}, "Young's modulus": {"bar": "missed, with an error in a change of 21% (23% among films), against a bar of 11% and 64% for predicting no change", "least_change_taken_as_resolved": "26%"}, "refractive index": {"bar": "missed, with an error in a change of 4.1% among films, against a bar of 3.5% and 19% for predicting no change", "least_change_taken_as_resolved": "7%"}, "dielectric constant κ": {"bar": "missed, with an error in a change of 37% (45% among films), against a bar of 15% and 90% for predicting no change", "least_change_taken_as_resolved": "57%"}, "Tauc gap": {"bar": "missed, with an error in a change of 23%, against a bar of 9% and 39% for predicting no change", "least_change_taken_as_resolved": "26%"}, "mean bond length": {"bar": "missed, with an error in a change of 2.7% among films, against a bar of 2% and 22% for predicting no change", "least_change_taken_as_resolved": "4%"}, "mean coordination number": {"bar": "missed, with an error in a change of 13% (15% among films), against a bar of 10% and 69% for predicting no change", "least_change_taken_as_resolved": "17%"}}}, "atoms_in_the_cell": {"Al": 17, "Hf": 8, "N": 13, "O": 50, "Si": 14}, "density_g_per_cm3": 4.365, "youngs_modulus_gpa": 154.224, "mean_coordination": 4.667, "mean_bond_length_angstrom": 1.859, "formation_energy_ev_per_atom": -2.775, "static_dielectric_constant": 9.175, "refractive_index": 1.803, "tauc_gap_ev": 4.611, "bulk_modulus_gpa": 118.645, "shear_modulus_gpa": 60.086, "electronic_dielectric_constant": 3.174, "hse06_gap_between_levels_at_gamma_ev": 4.59, "failures": [], "structure_from_the_learned_potential": {"cubic_cell_side_angstrom": 10.76, "positions_angstrom": {"Al": [[3.681, 9.408, 4.819], [6.596, 8.46, 0.169], [2.12, 10.753, 10.196], [8.184, 3.356, 2.05], [1.094, 2.029, 8.535], [0.035, 10.268, 7.425], [5.133, 10.72, 7.013], [4.325, 1.629, 9.041], [7.93, 0.391, 1.082], [9.775, 0.689, 9.749], [2.758, 3.672, 2.536], [4.078, 8.9, 9.39], [4.826, 5.75, 3.388], [7.004, 2.895, 10.195], [7.483, 0.027, 8.722], [0.964, 7.956, 5.866], [4.306, 3.614, 5.299]], "Hf": [[2.595, 0.396, 2.788], [5.78, 4.799, 8.004], [7.649, 1.504, 4.548], [4.328, 7.176, 6.402], [1.474, 7.262, 8.833], [2.707, 3.953, 9.779], [10.645, 2.967, 3.998], [9.98, 4.279, 9.607]], "N": [[9.581, 4.45, 7.595], [6.123, 6.723, 7.797], [5.352, 8.666, 5.048], [6.468, 10.146, 0.935], [2.511, 1.846, 9.711], [8.398, 3.557, 3.988], [2.983, 0.313, 4.875], [8.081, 10.126, 4.355], [1.25, 4.045, 8.3], [4.898, 5.903, 1.616], [4.883, 9.047, 7.74], [1.496, 10.579, 1.149], [4.853, 7.926, 10.679]], "O": [[2.895, 5.988, 10.323], [9.952, 1.118, 4.339], [7.95, 1.568, 2.347], [0.625, 8.615, 7.611], [3.131, 6.843, 7.959], [2.955, 9.108, 3.233], [2.332, 8.935, 9.623], [9.597, 10.668, 0.642], [3.667, 0.83, 7.435], [1.391, 4.784, 2.741], [7.966, 1.15, 10.123], [5.896, 4.45, 10.216], [8.461, 3.676, 0.18], [2.711, 8.424, 5.924], [10.279, 6.444, 9.759], [10.588, 9.606, 5.612], [1.112, 1.102, 6.92], [0.618, 0.099, 9.151], [7.129, 9.066, 9.23], [2.557, 7.183, 1.725], [8.105, 7.552, 0.451], [5.522, 1.834, 10.576], [10.061, 3.503, 2.115], [10.68, 8.369, 0.628], [3.719, 3.664, 0.995], [7.273, 4.539, 6.351], [9.985, 6.008, 1.521], [1.755, 2.276, 3.068], [7.326, 3.36, 8.471], [7.405, 9.052, 6.742], [6.423, 3.639, 1.803], [3.963, 4.171, 3.68], [8.4, 2.111, 6.352], [0.829, 4.296, 0.201], [10.281, 2.302, 9.354], [0.454, 3.991, 5.519], [3.617, 6.75, 4.165], [10.435, 9.702, 2.952], [4.301, 3.419, 8.571], [4.124, 10.62, 10.154], [0.744, 6.324, 6.818], [4.29, 0.788, 1.932], [1.046, 7.448, 4.13], [5.986, 2.97, 4.877], [9.169, 10.712, 8.188], [6.006, 0.829, 8.262], [6.151, 0.339, 5.593], [2.951, 2.783, 5.913], [4.598, 5.031, 6.325], [6.374, 5.59, 4.136]], "Si": [[0.065, 9.797, 1.381], [6.442, 8.335, 7.887], [8.304, 3.5, 7.14], [5.278, 4.41, 0.98], [7.055, 4.282, 4.717], [9.76, 10.21, 4.334], [9.648, 7.144, 0.381], [2.42, 7.535, 3.303], [2.633, 1.244, 6.187], [0.396, 4.729, 6.962], [6.771, 9.529, 5.265], [0.241, 4.766, 1.636], [3.818, 6.83, 0.68], [5.164, 0.402, 0.628]]}}, "structure_relaxed_by_dft": {"cubic_cell_side_angstrom": 10.746, "positions_angstrom": {"Al": [[3.676, 9.39, 4.806], [6.578, 8.451, 0.184], [2.128, 0.002, 10.17], [8.182, 3.353, 2.053], [1.09, 2.034, 8.526], [0.033, 10.26, 7.419], [5.12, 10.707, 6.989], [4.321, 1.626, 9.019], [7.922, 0.39, 1.086], [9.765, 0.69, 9.735], [2.759, 3.653, 2.542], [4.059, 8.874, 9.365], [4.819, 5.747, 3.391], [6.999, 2.885, 10.188], [7.472, 0.029, 8.702], [0.958, 7.948, 5.87], [4.306, 3.613, 5.295]], "Hf": [[2.583, 0.385, 2.777], [5.799, 4.788, 7.993], [7.633, 1.498, 4.541], [4.32, 7.16, 6.393], [1.46, 7.246, 8.823], [2.717, 3.947, 9.756], [10.638, 2.959, 3.992], [9.95, 4.28, 9.598]], "N": [[9.566, 4.46, 7.581], [6.127, 6.714, 7.783], [5.342, 8.654, 5.026], [6.451, 10.138, 0.943], [2.513, 1.85, 9.697], [8.401, 3.564, 3.984], [2.997, 0.316, 4.866], [8.072, 10.101, 4.334], [1.246, 4.053, 8.294], [4.893, 5.892, 1.618], [4.87, 9.028, 7.722], [1.501, 10.564, 1.137], [4.838, 7.919, 10.669]], "O": [[2.898, 5.974, 10.309], [9.932, 1.122, 4.336], [7.947, 1.566, 2.353], [0.622, 8.609, 7.611], [3.126, 6.838, 7.954], [2.933, 9.091, 3.225], [2.317, 8.926, 9.602], [9.584, 10.643, 0.636], [3.66, 0.838, 7.419], [1.394, 4.769, 2.742], [7.955, 1.151, 10.111], [5.887, 4.446, 10.198], [8.45, 3.681, 0.188], [2.706, 8.413, 5.913], [10.246, 6.438, 9.746], [10.579, 9.606, 5.61], [1.103, 1.116, 6.902], [0.627, 0.116, 9.13], [7.11, 9.062, 9.229], [2.537, 7.154, 1.728], [8.085, 7.543, 0.469], [5.513, 1.834, 10.553], [10.059, 3.471, 2.105], [10.669, 8.341, 0.648], [3.713, 3.655, 0.999], [7.259, 4.51, 6.352], [9.961, 5.973, 1.516], [1.755, 2.26, 3.074], [7.345, 3.352, 8.479], [7.377, 9.08, 6.744], [6.419, 3.62, 1.799], [3.966, 4.165, 3.676], [8.394, 2.093, 6.347], [0.834, 4.286, 0.19], [10.264, 2.306, 9.348], [0.453, 3.985, 5.511], [3.598, 6.732, 4.166], [10.446, 9.699, 2.954], [4.306, 3.415, 8.54], [4.118, 10.607, 10.124], [0.741, 6.325, 6.814], [4.265, 0.803, 1.915], [1.024, 7.432, 4.134], [5.982, 2.966, 4.865], [9.156, 10.696, 8.18], [5.998, 0.835, 8.237], [6.133, 0.35, 5.559], [2.945, 2.796, 5.912], [4.606, 5.03, 6.317], [6.368, 5.594, 4.14]], "Si": [[0.072, 9.782, 1.376], [6.434, 8.328, 7.885], [8.308, 3.483, 7.136], [5.271, 4.399, 0.983], [7.055, 4.281, 4.709], [9.749, 10.2, 4.328], [9.626, 7.127, 0.392], [2.396, 7.515, 3.306], [2.627, 1.252, 6.171], [0.396, 4.728, 6.954], [6.757, 9.519, 5.244], [0.248, 4.74, 1.63], [3.811, 6.82, 0.687], [5.152, 0.402, 0.62]]}}, "run_times": ["melt and quench on the learned potential PET-MAD-S 1.6 (with VASP's single points, to correct its pressure), 6 runs (97 to 102 atoms): 4,806 to 5,328 s each on 4 vCPUs (AMD EPYC).", "r²SCAN+rVV10 relaxation in VASP, 6 runs (97 to 102 atoms): 214 to 537 s each on 16 vCPUs (AMD EPYC, Intel Xeon).", "r²SCAN response to a field in VASP, 4 runs (100 to 102 atoms): 804 to 1,697 s each on 16 vCPUs (AMD EPYC, Intel Xeon).", "r²SCAN+rVV10 force constants in VASP, 4 runs (100 to 102 atoms): 404 to 548 s each on 16 vCPUs (AMD EPYC, Intel Xeon).", "r²SCAN+rVV10 elastic constants in VASP, 6 runs (97 to 102 atoms): 820 to 1,066 s each on 16 vCPUs (AMD EPYC, Intel Xeon).", "HSE06 levels in VASP, 4 runs (100 to 102 atoms): 183 to 215 s each on 16 vCPUs (AMD EPYC).", "r²SCAN optical spectrum in VASP, 4 runs (100 to 102 atoms): 332 to 666 s each on 16 vCPUs (AMD EPYC, Intel Xeon)."]}